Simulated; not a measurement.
{"formula": "SnF4", "space_group": "I4_1/amd", "property": "electric field gradients and quadrupole couplings", "method": {"name": "r²SCAN", "program": "dft", "known_error": "In our tests on 74 crystals, 83 quadrupole couplings of various elements lay typically 10% from the measured ones, and within 25% four times in five, though small ones can be far off."}, "notes": ["The gradients are for atoms at rest. Vzz is the tensor's principal value of largest size.", "Spin–orbit coupling is left out, which can move the gradients at and beside Sn. In our tests it moved some heavy elements' by next to nothing, and Bi's in Bi₂Se₃ by over half.", "The remaining notes are on the crystal's structure and ground state.", "The gap of a halide in r²SCAN is typically 25 to 35% too narrow, by our tests."], "values": {"sites": {"Sn": {"Vzz_1e21_V_per_m2": 14.9, "asymmetry": 0.0}, "F": {"Vzz_1e21_V_per_m2": 12.2, "asymmetry": 0.43, "Vzz_axis": "at 22° to its shortest bond (to Sn)"}}}, "structure": {"origin_choice": 2, "cell": {"a": 6.36, "c": 5.83}, "sites": [["Sn", "4a", 0, 0.75, 0.125], ["F", "16h", 0, 0.0574, 0.1915]], "relaxed_in": "r²SCAN", "starting_structure": "a calculated one from the Open Quantum Materials Database"}, "ground_state": {"method": "r²SCAN", "program": "dft", "energy_above_hull_meV_per_atom": 7, "magnetic_order": "none"}, "notes_on_the_results": {"notes": ["By Löwdin's projections, F's p orbital along the axis of Vzz holds 1.75 electrons, and the two across it 1.92 each on average. These counts move charge from anions to cations, so they compare only between sites with like neighbours, and to about 0.03 electron. In our tests an imbalance of under 0.2 electron followed the gradient poorly.", "The remaining notes are on the crystal's structure and ground state.", "The crystal lies 7 meV per atom above another structure of this formula, a measured one (COD 1528582) in space group I4/mmm."]}, "run_times": {"this_property": ["r²SCAN single point with electric field gradients (10 atoms, 7×7×7 k-mesh): 5 s on 4 vCPUs (AMD EPYC).", "r²SCAN single point (10 atoms, 7×7×7 k-mesh): 6 s on 4 vCPUs (AMD EPYC).", "Together these used 44 vCPU-seconds."]}}